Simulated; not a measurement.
{"formula": "U2Ir2In", "space_group": "P4/mbm", "property": "plasma frequency and Fermi velocity", "method": {"name": "r²SCAN", "program": "The DFT code and BoltzTraP2 26.3.1", "known_error": "In our tests on 28 metals, its plasma frequencies missed the measured ones by 13% in the median and were mostly too high, most of all in the magnets Fe and FeSn, at 1.7 and 2.6 times the measured."}, "notes": ["BoltzTraP2 interpolated the bands from 1352 irreducible k-points. The sums over the Fermi surface are at 300 K, without spin–orbit coupling. The plasma frequency is Drude's, unscreened. All electrons are taken to have one mean free path λ, which isn't calculated. Correlations that make electrons heavier are left out.", "In reality an actinide's 5f bands are much changed by spin–orbit coupling and by correlation, which are left out, so these figures are only a rough guide wherever those bands reach the Fermi level.", "These are the figures of the magnetic order that is given, and can change much with that order.", "The remaining notes are on the crystal's structure and ground state.", "A partly filled 5f shell has several states in r²SCAN, and a calculation can end in one that is up to 0.1 eV per atom above the lowest, with another gap and another ranking of the magnetic orders. In our tests, r²SCAN's volumes for metals with moments on uranium ran from 4% too small to 7% too large.", "DFT can miss strong correlation in the 5f bands of uranium, so the real states at the Fermi level may be quite different.", "r²SCAN can give a metal moments that are too large, or that the real one lacks, and can choose the wrong order."], "caution": "The crystal's structure or ground state is in some doubt; see the notes after the results.", "values": {"plasma_frequency_eV": 1.7, "rms_fermi_velocity_1e5_m_per_s": 1.51, "resistivity_times_mean_free_path_1e-16_ohm_m2": 29.8, "lowest_plasma_frequency_eV": 1.64, "highest_plasma_frequency_eV": 1.81, "resistivity_times_mean_free_path_along_best_axis_1e-16_ohm_m2": 26.6, "resistivity_times_mean_free_path_along_worst_axis_1e-16_ohm_m2": 31.7}, "structure": {"cell": {"a": 7.664, "c": 3.604}, "sites": [["U", "4g", 0.1661, 0.6661, 0], ["Ir", "4h", 0.3619, 0.8619, 0.5], ["In", "2b", 0, 0, 0.5]], "relaxed_in": "r²SCAN", "starting_structure": "a calculated one from the Materials Project"}, "ground_state": {"method": "r²SCAN", "program": "dft", "energy_above_hull_meV_per_atom": 0, "magnetic_order": "antiferromagnetic", "kind_of_order_is_decided_in_this_method": false}, "notes_on_the_results": {"notes": ["The plasma frequency is 1.64 eV in the ab plane and 1.81 along c, with a root mean square of 1.70. On their own k-mesh, these sums have 1.02 states per eV and atom at the Fermi level.", "The resistivity times λ is 31.7 × 10⁻¹⁶ Ω m² in the ab plane and 26.6 along c, with a harmonic mean of 29.8.", "The remaining notes are on the crystal's structure and ground state.", "The ground state's moments on uranium are the spins alone, without the orbital moments that spin–orbit coupling brings. The real moments on uranium, and their order, may be quite different, and in many such metals they vanish.", "The magnetic order is undecided, since the lowest states are too close to rank with confidence.", "In its magnetic order, a distortion shifts atoms by up to 0.01 Å, which is averaged out in the structure that is given."]}, "run_times": {"this_property": ["r²SCAN single point with band energies, 18 runs (20 atoms, 256 k-points, spin-polarised): from 2.0 min (bands at 31 k-points) to 8.0 min (bands at 268 k-points) on 16 vCPUs (AMD EPYC), summing to 78 min.", "BoltzTraP2, band interpolation and Boltzmann transport, 5 runs (20 atoms, 34 bands): from 6 s (75 irreducible k-points) to 15 s (1,352 irreducible k-points) on 4 vCPUs, summing to 44 s.", "Together these used 21 vCPU-hours."]}}